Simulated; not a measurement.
{"formula": "TaNbPd6", "space_group": "Pmm2", "property": "plasma frequency and Fermi velocity", "method": {"name": "r²SCAN", "program": "The DFT code and BoltzTraP2 26.3.1", "known_error": "In our tests on 28 metals, its plasma frequencies missed the measured ones by 13% in the median and were mostly too high, most of all in the magnets Fe and FeSn, at 1.7 and 2.6 times the measured."}, "notes": ["BoltzTraP2 interpolated the bands from 720 irreducible k-points. The sums over the Fermi surface are at 300 K, without spin–orbit coupling. The plasma frequency is Drude's, unscreened. All electrons are taken to have one mean free path λ, which isn't calculated. Correlations that make electrons heavier are left out."], "values": {"plasma_frequency_eV": 3.82, "rms_fermi_velocity_1e5_m_per_s": 4.11, "resistivity_times_mean_free_path_1e-16_ohm_m2": 15.3, "lowest_plasma_frequency_eV": 3.14, "highest_plasma_frequency_eV": 4.19, "resistivity_times_mean_free_path_along_best_axis_1e-16_ohm_m2": 12.1, "resistivity_times_mean_free_path_along_worst_axis_1e-16_ohm_m2": 23.6}, "structure": {"cell": {"a": 4.566, "b": 5.492, "c": 4.867}, "sites": [["Ta", "1a", 0, 0, 0], ["Nb", "1d", 0.5, 0.5, 0.3101], ["Pd", "1b", 0, 0.5, 0.9959], ["Pd", "1c", 0.5, 0, 0.3129], ["Pd", "2g", 0, 0.2494, 0.4917], ["Pd", "2h", 0.5, 0.2497, 0.8182]], "relaxed_in": "r²SCAN", "starting_structure": "a calculated one from the Open Quantum Materials Database"}, "ground_state": {"method": "r²SCAN", "program": "dft", "energy_above_hull_meV_per_atom": 6, "magnetic_order": "none"}, "notes_on_the_results": {"notes": ["The plasma frequency is 4.19 eV along b, 4.04 along a and 3.14 along c, with a root mean square of 3.82. On their own k-mesh, these sums have 0.50 states per eV and atom at the Fermi level.", "The resistivity times λ is 12.1 × 10⁻¹⁶ Ω m² along b, 14.0 along a and 23.6 along c, with a harmonic mean of 15.3."]}, "run_times": {"this_property": ["r²SCAN single point with band energies (8 atoms, 360 k-points, bands at 112 k-points): 31 s on 4 vCPUs (AMD EPYC).", "r²SCAN single point with band energies, 4 runs (8 atoms, 360 k-points): from 17 s to 22 s (both of those: bands at 320 k-points) on 16 vCPUs (AMD EPYC), summing to 76 s.", "BoltzTraP2, band interpolation and Boltzmann transport, 3 runs (8 atoms, 6 bands): from 4 s (112 irreducible k-points) to 6 s (720 irreducible k-points) on 4 vCPUs (AMD EPYC), summing to 15 s.", "Together these used 23 vCPU-minutes."]}}